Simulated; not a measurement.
{"formula": "EuScGe", "space_group": "I4/mmm", "property": "magnetic ordering temperature, exchange couplings and magnons", "method": {"name": "r²SCAN+U (U = 5.4 eV on Eu) linear response, with a classical Monte Carlo", "program": "The DFT code and UppASD 6.0.2"}, "notes": ["The spins are turned slightly, with all the electrons free to relax, and the energy is mapped on E = −Σ J e·e over pairs of unit vectors, so a positive J favours parallel spins.", "The Curie–Weiss temperature is much rougher than an ordering temperature, and can have the wrong sign where couplings compete.", "A coupling's neighbours are the number of such pairs that an atom of its first site has, on average.", "The remaining notes are on the crystal's structure and ground state.", "r²SCAN puts Eu's filled 4f levels too high, which narrows the gap of a compound of divalent Eu or closes it, and its volume can be 5% too small.", "r²SCAN can choose the wrong magnetic order in a metal."], "caution": "Some of these results are doubtful; see the notes after them.", "values": {"neel_temperature_K": 125, "mean_field_temperature_K": 138, "curie_weiss_temperature_K": -5.1, "model_keeps_the_order": true, "magnon_bandwidth_meV": 12, "fastest_magnon_speed_km_per_s": 5.0, "mean_spins_with_what_they_induce_μB": {"Eu": 7.12}, "chief_couplings": [{"pair": "Eu–Eu", "distance_Å": 3.91, "neighbours": 4, "spins": "parallel", "J_meV": 2.12}, {"pair": "Eu–Eu", "distance_Å": 4.39, "neighbours": 4, "spins": "parallel", "J_meV": 1.37}, {"pair": "Eu–Eu", "distance_Å": 5.62, "neighbours": 1, "spins": "opposed", "J_meV": -2.77}, {"pair": "Eu–Eu", "distance_Å": 6.2, "neighbours": 4, "spins": "parallel", "J_meV": -0.37}, {"pair": "Eu–Eu", "distance_Å": 7.13, "neighbours": 4, "spins": "opposed", "J_meV": -0.73}, {"pair": "Eu–Eu", "distance_Å": 8.37, "neighbours": 4, "spins": "opposed", "J_meV": -1.25}, {"pair": "Eu–Eu", "distance_Å": 10.38, "neighbours": 1, "spins": "opposed", "J_meV": -1.13}]}, "structure": {"cell": {"a": 4.386, "c": 15.999}, "sites": [["Eu", "4e", 0, 0, 0.1756], ["Sc", "4c", 0, 0.5, 0], ["Ge", "4e", 0, 0, 0.3809]], "relaxed_in": "r²SCAN", "starting_structure": "a calculated one from the Materials Project"}, "ground_state": {"method": "r²SCAN", "program": "dft", "energy_above_hull_meV_per_atom": 16, "magnetic_order": "antiferromagnetic"}, "notes_on_the_results": {"notes": ["Europium's couplings are weak, so they can be sensitive to the PAW data, to the U, and to the orbitals on which that acts, which here are orthogonalised pseudo-atomic ones.", "In this calculation it is a metal.", "All of one atom's couplings add up to: Eu +35.5 meV. In such a sum each counts as positive where it favours this order. The model fades them out between 12 and 24 Å, and each sum is of the faded ones, though the chief couplings are given whole. Couplings that aren't listed change these sums markedly. In the model, parallel spins lie 18 meV per spin above this order, with the structure held.", "In the model this order is stable against every small turn, so no spiral, canting or other order lies lower.", "The magnons are from linear spin-wave theory without anisotropy. The higher magnons would be broadened by the electrons' spin flips.", "The response is on a k-mesh of 288 points, with a smearing of 0.1 eV.", "A metal's distant couplings converge slowly. In our test on 142 metals of up to 16 atoms, by the force theorem, a k-mesh 1.5 times as fine, with the couplings faded out by 36 Å, changed the mean-field temperature by a median 1%. It changed those stiffnesses and magnon speeds that we would give as values by a median 3%, and one in ten by over 14%, and it reversed the order's stability against small turns in 9 of the metals."]}, "run_times": {"this_property": ["r²SCAN+U single point (12 atoms, 50 k-points, spin-polarised, light settings): 21 s on 4 vCPUs (AMD EPYC).", "r²SCAN+U single point with exchange couplings (12 atoms, 288 k-points, spin-polarised): 14 min on 16 vCPUs (Intel Xeon).", "UppASD, classical Heisenberg Monte Carlo temperature scan with the model's ground state and spin waves (4 spins and 1,458 couplings per cell, supercells of some thousands of spins): 4.5 min on 2 vCPUs (AMD EPYC).", "Together these used 4.0 vCPU-hours."]}}